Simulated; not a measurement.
{"formula": "Ba4PbO5", "space_group": "I4", "property": "elastic stiffness", "method": {"name": "r²SCAN, from the stresses under small strains with the atoms relaxed, at 0 K", "program": "dft", "known_error": "In our tests of r²SCAN on semiconductors and insulators without moments, the bulk modulus was typically 6% from the measured one (167 crystals), and the shear modulus 4%, mostly too high (57)."}, "notes": ["The values leave out spin–orbit coupling.", "The remaining notes are on the crystal's structure and ground state.", "The gap in r²SCAN is typically 20 to 30% too narrow, by our tests."], "caution": "Some of these results are doubtful; see the notes after them.", "structure": {"cell": {"a": 8.592, "c": 5.591}, "sites": [["Ba", "8c", 0.1034, 0.2981, 0], ["Pb", "2a", 0, 0, 0.4957], ["O", "2a", 0, 0, 0.1111], ["O", "8c", 0.0974, 0.3023, 0.4978]], "relaxed_in": "r²SCAN", "starting_structure": "a calculated one from the Alexandria database"}, "values": {"bulk_modulus_GPa": null, "shear_modulus_GPa": null, "young_modulus_GPa": null, "poisson_ratio": null, "elastically_stable": null, "elastic_constants_GPa": null, "density_g_per_cm3": 6.73}, "ground_state": {"method": "r²SCAN", "program": "dft", "energy_above_hull_meV_per_atom": 33, "magnetic_order": "none"}, "notes_on_the_results": {"notes": ["A strain of about 1% moves atoms by up to 0.21 Å, too far for the stresses to be taken as linear in it, so there are no reliable elastic constants. The crystal is very soft along that motion, or unstable. Atoms of the site Pb move furthest, one of them roughly along [210], under the strain ε₃ = +1%, ε₅ = +1.5%, ε₆ = −1.5% (x along a and y in the plane of a and b).", "A linear fit to the stresses all the same gives, in GPa, C₁₁ = 120, C₁₂ = 46.6, C₁₃ = 41.1, C₃₃ = 108, C₄₄ = 22.8, C₆₆ = 42.2, C₁₆ = 16.4 (atoms relaxed under strains of about 1%, x along a and y in the plane of a and b). Hill's mean of those gives a bulk modulus of 67.0 GPa and a shear modulus of 30.1 GPa. These numbers may be far off, and don't count as results."]}, "run_times": {"this_property": ["r²SCAN relaxation in a fixed cell for the elastic constants, 4 runs (10 atoms, 96 k-points): from 18 s (5 steps) to 58 s (9 steps) on 16 vCPUs (Intel Xeon), summing to 2.2 min."]}}